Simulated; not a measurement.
{"material": "amorphous SiO₂/largely crystalline HfO₂ with an oxide layer of 75% La and 25% Li", "family": "dipole layers between amorphous silica and largely crystalline hafnia", "design": {"dopant": "La", "codopant": "Li", "share": 25}, "added_cations_1e14_per_cm2": {"La": 5.44, "Li": 1.81}, "method": "Learned potentials made this structure. NEP89 quenched the two films, and PET-MAD relaxed them, and then, with every mass set to 25 u, melted the middle of the stack at 5000 K, held it at 3200 K for 4.5 ps, cooled it to 1400 K in 9 ps and then to 100 K, and relaxed it. r²SCAN at 500 eV (PAW, Γ point, dipole correction) then relaxed it for up to 12 steps, towards 0.12 eV/Å. Atoms tagged 0 stayed where the potentials put them, and those tagged 2 moved as one body. The undoped stacks' and crystalline oxides' values were calculated beforehand in the DFT code, with the same PAW files. A threshold shift is the vacuum step of a blank, which is the same stack with a layer of HfO₂, less this stack's.", "check_against_measurements": "This method missed its check: for six elements, differences between mean shifts were 0.32 V off, where 0.25 was allowed and predicting no change gives 0.44. That supports a large change's direction, and not its size. The other quantities are unchecked. No measured shift was compared for Li.", "limits": "There is no silicon channel, gate metal or fixed charge, and the layer was put at the interface by hand. The potentials have no explicit long-range electrostatics. PET-MAD's energies favour large dipoles more than r²SCAN's do, so it probably exaggerates differences between layers. The slab's free faces can set its gap. The melt's height is fixed by an assumed volume for each oxide, which the added thickness mostly repeats.", "note": "This is one small glass. Its step scatters from glass to glass by 0.6 to 1.2 V, depending on the layer, so only the mean of many is a prediction. A state's shares are as the DFT code divides it among the atoms, and another division would give other shares.", "zero_of_the_shifts": "The blank only adds HfO₂ to HfO₂, which should shift nothing, yet its vacuum step lies 0.26 ± 0.05 V from that of the stack with no layer, for an unknown cause. So the zero of these shifts is unsure by about that much, and those from the blank were mostly more negative than the measured ones.", "threshold_shift_of_all_cells_V": {"mean": -0.738, "standard_error": 0.068, "cells": 127, "mean_from_the_stack_with_no_layer": -0.471}, "r2SCAN": {"vacuum_step_hafnia_less_silica_eV": -0.343, "slab_gap_eV": 4.241, "highest_filled_state_shares": {"O": 0.9, "Si": 0.01, "Hf": 0.02, "La": 0.07, "Li": 0.0}, "lowest_empty_state_shares": {"O": 0.59, "Si": 0.12, "Hf": 0.03, "La": 0.18, "Li": 0.07}, "threshold_shift_V": -1.347, "largest_force_left_eV_per_angstrom": 0.12, "dopants": {"La": {"effective_coordination_number": 5.2, "oxygen_bond_angstrom": 2.418, "share_of_its_oxygens_on_Si": 0.43, "share_of_its_oxygens_on_Hf": 0.52}, "Li": {"effective_coordination_number": 2.59, "oxygen_bond_angstrom": 1.882, "share_of_its_oxygens_on_Si": 1.0, "share_of_its_oxygens_on_Hf": 0.0}}, "Si_O_Si_bridges": 43, "oxygens_on_one_Si": 10, "O_O_bonds": 0}, "structure_from_the_learned_potentials": {"cell_angstrom": [10.5, 10.5, 29.0], "elements": "O O O O O O O O O Si O O Si Si O Si Si Si O O O O O O O Si O O O O O Si O O O O O O O O O O Si Si Si O Si O O O Si O O O Si Si O O Si Si Si O Si O Si Si O O Si O Si Si O Hf O O O O O O O Hf Hf O O O Hf Hf O Hf O O O Hf Hf O Hf O O O Hf O O O O O O Hf O O O O Hf O O Hf O Hf Hf O O O O Hf O Hf O O O O O Hf O Hf Hf O Hf Hf O Hf O Hf O O O O O La Li O La Li O O O La La La O O La O", "tags": "100100010010101110101101110110001101111000110010000000101110111110110000222121121221112121122211111112121211212221111122122112111222221221222122111111111111111111", "positions_angstrom": [[1.052, 0.25, 10.144], [7.977, 2.748, 6.885], [0.426, 9.484, 7.467], [1.324, 8.139, 11.009], [2.584, 2.646, 5.757], [4.185, 0.449, 6.219], [9.515, 9.741, 5.281], [1.555, 5.759, 9.888], [2.039, 4.202, 7.784], [7.746, 1.691, 8.081], [7.631, 7.474, 11.925], [6.371, 1.012, 7.624], [2.463, 0.608, 9.44], [0.568, 9.525, 5.841], [1.612, 4.245, 14.237], [5.281, 4.981, 9.654], [1.198, 6.519, 11.283], [9.56, 9.828, 8.255], [7.532, 0.485, 12.036], [1.297, 8.131, 5.343], [8.579, 6.074, 10.12], [5.655, 0.285, 10.172], [8.597, 4.931, 5.643], [10.226, 6.328, 11.976], [7.482, 2.011, 9.705], [2.777, 4.65, 13.223], [0.085, 3.268, 6.255], [7.984, 4.905, 12.543], [4.043, 5.024, 14.139], [8.351, 9.051, 7.5], [9.152, 0.88, 8.085], [5.559, 10.349, 6.877], [3.229, 3.433, 12.247], [2.307, 6.007, 12.356], [2.138, 6.81, 7.519], [3.172, 1.623, 10.455], [9.603, 9.25, 9.808], [5.562, 2.154, 11.864], [9.818, 1.237, 14.08], [9.245, 4.48, 8.227], [2.243, 1.184, 7.91], [7.773, 6.522, 7.595], [8.617, 6.09, 11.732], [5.241, 7.708, 14.906], [9.147, 3.828, 6.719], [1.614, 5.299, 5.461], [4.143, 2.661, 11.189], [8.038, 7.598, 5.258], [1.598, 0.23, 5.508], [6.657, 4.666, 8.854], [1.607, 3.85, 6.265], [4.051, 5.562, 8.777], [10.165, 6.702, 6.623], [6.602, 9.758, 5.737], [6.665, 1.272, 10.949], [1.216, 6.734, 6.184], [3.29, 9.725, 9.624], [5.44, 7.38, 13.251], [4.888, 9.49, 9.67], [2.69, 1.112, 6.34], [5.98, 7.265, 11.741], [6.231, 8.947, 15.31], [10.439, 10.263, 13.923], [5.338, 8.326, 10.697], [0.386, 9.459, 10.842], [8.066, 5.465, 8.775], [4.681, 3.554, 9.996], [10.256, 9.762, 12.294], [8.619, 6.443, 6.222], [5.19, 9.317, 8.108], [2.451, 5.576, 8.532], [8.099, 9.102, 5.888], [5.551, 3.966, 21.925], [4.082, 7.466, 23.312], [2.786, 2.219, 23.687], [4.139, 4.572, 17.723], [5.228, 9.216, 23.738], [6.897, 5.743, 20.024], [9.366, 5.694, 19.734], [8.081, 3.967, 21.735], [4.36, 0.231, 17.871], [6.668, 5.716, 22.216], [1.417, 2.219, 22.212], [1.719, 2.146, 20.024], [8.369, 5.444, 15.228], [1.695, 7.493, 18.13], [1.418, 9.218, 22.21], [0.356, 5.698, 18.326], [10.479, 2.216, 23.739], [3.109, 0.48, 19.59], [9.655, 7.606, 17.994], [2.787, 9.22, 23.685], [2.785, 5.722, 23.686], [4.081, 0.466, 23.315], [8.209, 3.897, 19.536], [1.49, 10.087, 14.358], [3.094, 4.074, 19.567], [7.001, 7.522, 18.058], [1.696, 5.775, 20.065], [4.185, 2.303, 19.338], [5.624, 9.207, 18.421], [2.831, 7.468, 21.728], [1.693, 9.229, 20.1], [5.226, 5.715, 23.738], [1.777, 0.309, 18.064], [8.036, 5.719, 23.691], [6.921, 2.181, 20.014], [5.65, 2.13, 17.91], [0.301, 3.968, 21.926], [6.903, 9.234, 20.032], [0.302, 7.468, 21.925], [10.48, 9.218, 23.738], [9.332, 7.467, 23.318], [1.63, 4.041, 18.233], [9.608, 3.864, 17.924], [5.642, 5.8, 18.348], [9.438, 9.208, 19.963], [0.379, 9.218, 18.556], [4.08, 3.965, 23.316], [8.082, 0.467, 21.733], [9.421, 2.226, 19.832], [8.038, 2.219, 23.692], [8.083, 7.466, 21.733], [0.415, 2.219, 18.361], [6.731, 3.966, 18.052], [6.669, 2.218, 22.218], [4.231, 9.238, 19.908], [0.976, 2.216, 16.403], [4.268, 5.763, 19.909], [2.831, 0.468, 21.729], [5.553, 0.468, 21.925], [9.334, 0.466, 23.316], [0.303, 0.467, 21.921], [1.417, 5.719, 22.212], [3.07, 7.47, 19.637], [5.228, 2.216, 23.742], [6.669, 9.217, 22.215], [8.28, 0.518, 19.592], [5.555, 7.466, 21.924], [9.331, 3.967, 23.319], [8.037, 9.22, 23.69], [8.312, 7.465, 19.643], [2.829, 3.968, 21.731], [10.479, 5.718, 23.74], [5.78, 6.407, 15.777], [0.527, 5.741, 16.337], [5.611, 5.84, 11.015], [6.463, 4.459, 14.365], [8.354, 9.351, 11.63], [6.918, 0.45, 17.979], [7.54, 0.614, 14.497], [2.453, 8.575, 13.934], [7.694, 2.69, 15.069], [4.448, 7.517, 18.041], [9.346, 9.294, 14.686], [9.978, 3.695, 15.215], [2.797, 1.018, 15.969], [8.356, 7.463, 15.914], [9.752, 0.4, 18.09], [4.862, 2.165, 16.123], [2.843, 5.768, 16.091], [3.652, 7.909, 15.113]]}, "structure_after_r2SCAN": {"cell_angstrom": [10.5, 10.5, 29.0], "elements": "O O O O O O O O O Si O O Si Si O Si Si Si O O O O O O O Si O O O O O Si O O O O O O O O O O Si Si Si O Si O O O Si O O O Si Si O O Si Si Si O Si O Si Si O O Si O Si Si O Hf O O O O O O O Hf Hf O O O Hf Hf O Hf O O O Hf Hf O Hf O O O Hf O O O O O O Hf O O O O Hf O O Hf O Hf Hf O O O O Hf O Hf O O O O O Hf O Hf Hf O Hf Hf O Hf O Hf O O O O O La Li O La Li O O O La La La O O La O", "tags": "100100010010101110101101110110001101111000110010000000101110111110110000222121121221112121122211111112121211212221111122122112111222221221222122111111111111111111", "positions_angstrom": [[1.014, 0.274, 10.078], [7.977, 2.748, 6.885], [0.426, 9.484, 7.467], [1.26, 8.186, 10.949], [2.584, 2.646, 5.757], [4.185, 0.449, 6.219], [9.515, 9.741, 5.281], [1.482, 5.781, 9.825], [2.039, 4.202, 7.784], [7.746, 1.691, 8.081], [7.629, 7.392, 11.934], [6.371, 1.012, 7.624], [2.453, 0.616, 9.438], [0.568, 9.525, 5.841], [1.754, 4.218, 14.098], [5.28, 4.969, 9.649], [1.137, 6.574, 11.2], [9.56, 9.828, 8.255], [7.478, 0.452, 12.029], [1.297, 8.131, 5.343], [8.598, 6.141, 10.074], [5.609, 0.312, 10.165], [8.597, 4.931, 5.643], [10.207, 6.34, 11.959], [7.478, 2.005, 9.697], [2.833, 4.769, 13.055], [0.085, 3.268, 6.255], [8.104, 4.724, 12.391], [4.021, 5.387, 13.902], [8.351, 9.051, 7.5], [9.152, 0.88, 8.085], [5.559, 10.349, 6.877], [3.317, 3.522, 12.147], [2.258, 6.066, 12.226], [2.138, 6.81, 7.519], [3.134, 1.632, 10.473], [9.557, 9.245, 9.788], [5.564, 2.173, 11.83], [9.65, 1.691, 13.548], [9.245, 4.48, 8.227], [2.243, 1.184, 7.91], [7.773, 6.522, 7.595], [8.608, 6.026, 11.688], [5.051, 8.108, 14.695], [9.147, 3.828, 6.719], [1.614, 5.299, 5.461], [4.175, 2.664, 11.116], [8.038, 7.598, 5.258], [1.598, 0.23, 5.508], [6.657, 4.666, 8.854], [1.607, 3.85, 6.265], [4.051, 5.562, 8.777], [10.165, 6.702, 6.623], [6.602, 9.758, 5.737], [6.663, 1.263, 10.941], [1.216, 6.734, 6.184], [3.277, 9.73, 9.637], [5.458, 7.725, 13.119], [4.879, 9.506, 9.654], [2.69, 1.112, 6.34], [5.982, 7.292, 11.678], [5.912, 9.395, 15.236], [10.344, 10.762, 13.667], [5.408, 8.279, 10.54], [0.332, 9.509, 10.792], [8.066, 5.465, 8.775], [4.707, 3.504, 9.884], [10.206, 9.85, 12.224], [8.619, 6.443, 6.222], [5.19, 9.317, 8.108], [2.451, 5.576, 8.532], [8.099, 9.102, 5.888], [5.272, 4.568, 21.314], [3.802, 8.069, 22.701], [2.507, 2.822, 23.076], [3.929, 5.071, 17.185], [4.949, 9.818, 23.126], [6.644, 6.314, 19.442], [9.113, 6.297, 19.192], [7.802, 4.57, 21.124], [4.174, 0.911, 17.275], [6.389, 6.318, 21.604], [1.138, 2.821, 21.601], [1.453, 2.78, 19.429], [8.111, 5.898, 14.755], [1.488, 8.07, 17.509], [1.139, 9.82, 21.599], [0.085, 6.269, 17.775], [10.2, 2.818, 23.128], [2.875, 1.076, 18.979], [9.466, 8.16, 17.472], [2.508, 9.823, 23.074], [2.506, 6.324, 23.075], [3.802, 1.068, 22.704], [7.956, 4.518, 18.95], [1.427, 10.753, 14.031], [2.829, 4.658, 18.976], [6.813, 8.084, 17.507], [1.411, 6.355, 19.455], [3.928, 2.897, 18.801], [5.4, 9.787, 17.714], [2.552, 8.07, 21.116], [1.436, 9.83, 19.484], [4.947, 6.318, 23.126], [1.554, 0.935, 17.465], [7.756, 6.321, 23.08], [6.628, 2.755, 19.356], [5.454, 2.692, 17.434], [0.022, 4.571, 21.314], [6.643, 9.85, 19.396], [0.023, 8.071, 21.313], [10.2, 9.82, 23.126], [9.053, 8.07, 22.706], [1.425, 4.645, 17.556], [9.385, 4.506, 17.432], [5.401, 6.382, 17.771], [9.212, 9.814, 19.355], [0.164, 9.83, 17.932], [3.801, 4.568, 22.704], [7.802, 1.07, 21.122], [9.124, 2.812, 19.278], [7.758, 2.822, 23.081], [7.804, 8.069, 21.122], [0.108, 2.821, 17.828], [6.521, 4.572, 17.424], [6.39, 2.82, 21.606], [3.981, 9.843, 19.236], [0.506, 2.722, 15.881], [3.983, 6.363, 19.319], [2.552, 1.07, 21.118], [5.274, 1.07, 21.314], [9.055, 1.069, 22.705], [0.023, 1.07, 21.31], [1.137, 6.322, 21.6], [2.836, 8.083, 19.032], [4.949, 2.819, 23.131], [6.39, 9.82, 21.604], [8.032, 1.077, 18.99], [5.276, 8.069, 21.313], [9.052, 4.569, 22.708], [7.758, 9.822, 23.079], [8.08, 8.076, 19.075], [2.55, 4.57, 21.12], [10.199, 6.32, 23.129], [5.531, 6.803, 15.574], [0.213, 6.355, 15.729], [5.583, 5.821, 11.038], [6.209, 4.663, 14.448], [8.318, 9.364, 11.68], [6.74, 1.012, 17.308], [7.483, 1.022, 14.544], [2.351, 9.242, 13.641], [7.731, 3.061, 15.06], [4.213, 8.094, 17.454], [9.373, 9.859, 14.646], [9.768, 4.196, 14.541], [2.514, 1.956, 15.367], [8.27, 7.863, 15.459], [9.502, 1.0, 17.523], [4.89, 2.815, 15.524], [2.559, 6.319, 15.677], [3.458, 8.307, 14.658]]}, "run_times": ["melt and quench of 2 cells with the learned potential PET-MAD, 64 runs (162 atoms): 2,010 to 5,324 s each on 4 vCPUs (AMD EPYC, Intel Xeon).", "r²SCAN relaxation, 127 runs (162 atoms): 122 to 1,111 s each on 16 vCPUs (AMD EPYC, Intel Xeon).", "HSE06 single point, 4 runs (162 atoms): 418 to 564 s each on 16 vCPUs (AMD EPYC)."]}